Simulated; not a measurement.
{"formula": "Ba6AgIn", "space_group": "I4/mmm", "property": "magnetic ground state among collinear orders", "method": {"name": "r²SCAN", "program": "dft", "known_error": "On metals with no moment on V to Ni or in an f shell in our tests, it told rightly whether a magnet has a net moment or is an antiferromagnet in 4 of 7, gave moments to 7 of 18 that have no magnetic order, and made weak magnets' moments several times too large. Its competing phases and elements may have used any of our builds. Put on one zero, their energies agreed within 0.13 meV per atom in nine of ten, but about one magnetic run in fifty ended in another state."}, "notes": ["The moments are spins alone, and a site's is that within a sphere whose radius is about 0.4 of its atom's shortest bond.", "r²SCAN can give a metal moments that are too large, or that the real one lacks, and can choose the wrong order."], "caution": "Some of these results are doubtful; see the notes after them.", "structure": {"cell": {"a": 6.004, "c": 22.987}, "sites": [["Ba", "4e", 0, 0, 0.254], ["Ba", "8g", 0, 0.5, 0.0855], ["Ag", "2a", 0, 0, 0], ["In", "2b", 0, 0, 0.5]], "relaxed_in": "r²SCAN", "starting_structure": "a calculated one from the Alexandria database"}, "values": {"magnetic_order": "antiferromagnetic", "kind_of_order_is_decided_in_this_method": true, "net_moment_μB_per_formula_unit": 0.0, "site_moments_μB": {"Ag": [0.03, -0.03], "In": [0.22, -0.22]}}, "ground_state": {"method": "r²SCAN", "program": "dft", "energy_above_hull_meV_per_atom": 20}, "notes_on_the_results": {"notes": ["By their coarse meshes of k-points, the list's energies can be several meV off.", "Spins are parallel out to 12.01 Å, and opposed in all of the In–In pairs at 12.25 Å and in none at 13.43 Å. The spins form alternating (001) layers, 11.5 Å apart.", "This is the lowest state found from five collinear starts. The list's distances and energies, per In, are from rougher runs with fewer k-points, on the structure relaxed from parallel spins. With the two compared states relaxed and with the full k-points, this state lies 121 meV per In below the state whose large In spins are parallel."]}}